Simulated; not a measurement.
{"property": "binding energies and charge levels of a defect pair", "host": "wurtzite AlN", "formula": "AlN", "space_group": "P6_3mc", "defect": "Ge on a site of Al next to S on a site of N", "symbol": "Ge_Al–S_N", "method": "The defects' values and the gaps are calculated by DFT, and not measured. The main ones are the hybrid HSE06's, with PBE0's and r²SCAN's beside them where those were obtained. The program is the DFT code, a plane-wave PAW code, at 420 eV, with one mean-value k-point in each supercell. In every functional the cell is held at r²SCAN's lattice, and the host's sites and the distances between them are r²SCAN's. At each charge r²SCAN relaxed many starts in the small cell (sites, bonds made or broken, spins and random moves), and the best of those in the main cell. HSE06 then relaxed the best few at the charges that might be stable, with further starts where a carrier might settle on one atom. PBE0, whose gap is wider, relaxed HSE06's lowest states again. Charged cells have Kumagai and Oba's correction (Phys. Rev. B 89, 195205), by our own code, with the static permittivity. Band edges are the perfect crystal's in the same functional, a hybrid's from a coarse mesh plus r²SCAN's change to a fine one, and they aren't shifted to the measured gap. As a check of the size, r²SCAN's lowest structures were relaxed again in the large cell. There is no spin–orbit coupling, dispersion term or vibrational energy. Each run's spin is collinear and fixed. Open shells with no net spin were tried only on dangling bonds in a covalent crystal, or where some moments had turned over by themselves. Holes on separate anions were mostly tried only with parallel spins, so their net spin is undecided.", "known_error": "Against 60 measured levels of pairs, most of them in Si and none a deep one in an oxide, this method's HSE06 missed by 0.09 eV on average and by at most 0.42, so close levels or spins may be in the wrong order, and 14 of the 60 came out metastable or at or beyond a band's edge. Against 18 measured binding energies HSE06 missed by 0.21 eV on average and by at most 0.74, nearly always binding too strongly. Other functionals' values weren't checked against measurements. Levels in wide-gap oxides and nitrides are probably less sure, since they move with the share of exact exchange. The large cell moved about 95% of r²SCAN's levels and bindings by 0.09 eV or less, though it tends to move a layered host's further. Searching 61 defects again, with three times the random moves, found a lower state in HSE06 for 5 of them, by 0.2 to 0.5 eV, and at 7 of 183 stable charges.", "definitions": "The two parts are nearest neighbours of their kinds of site, and an interstitial lies beside its partner or on an atom beside it. A binding energy is the separate parts' energy less the pair's, so it's positive where they attract. At a fixed charge the parts share it in the cheapest way that their counted states allow, which may leave a hole (h⁺) or an electron (e⁻) to the crystal. At a given Fermi level each has its own stable charge, and electrons come and go at that level. A neutral defect is the lowest of its neutral state and its charged ones with their carriers given to the crystal, at the band's edge or self-trapped. Each charge has the lowest sites, shape and spin that were found for it, so a level may join states on unlike sites. Levels are thermodynamic. Stable charges, structures and unlabelled values are HSE06's. A level at or just beyond an edge is of a localised state, and may lie inside the real gap, above all where HSE06's is too narrow. Another functional's values are for the same charges, from its own valence band, and may lie outside its own gap. They're left out where no such state was obtained in it, or its lowest isn't counted. A state isn't counted if a carrier has over 30% of its weight spread on the far half of the atoms, so shallow, hydrogen-like levels are missing, and such a donor or acceptor shows as charged across the gap. Nor is one in which the host breaks down at an extreme charge, by joining its anions with more holes than the parts bring or by further atoms leaving their sites, though most that have a milder charge's shape do count, as do most pairs with v_O at +2. Such states weren't searched in full. A state's energy is its cell's less the perfect cell's, with its electrons exchanged at the valence band's top and no reservoir for its atoms. Its nearest atoms are in Å from its middle. An atom's moment is the spin in its share of the cell, which can be a neighbour's dangling bond's. A small v is a vacancy.", "notes_with_values_in_HSE06_unless_they_name_another_method": [], "band_gap_eV": {"HSE06": 5.6, "PBE0": 6.32, "r2SCAN": 4.88}, "binding_energies": {"at_fixed_charge": [{"reaction": "Ge_Al(+1) + S_N(+1) → Ge_Al–S_N(+2)", "binding_eV": {"HSE06": -0.66, "PBE0": -0.66, "r2SCAN": -0.64, "r2SCAN_in_the_large_cell": -0.64}}, {"reaction": "Ge_Al(-1) + S_N(+1) → Ge_Al–S_N(0)", "binding_eV": {"HSE06": 1.11, "PBE0": 1.1, "r2SCAN": 1.14, "r2SCAN_in_the_large_cell": 1.12}}, {"reaction": "Ge_Al(-1) + S_N(0) → Ge_Al–S_N(-1)", "binding_eV": {"HSE06": 1.11, "PBE0": 1.1, "r2SCAN": 1.12, "r2SCAN_in_the_large_cell": 1.12}}, {"reaction": "Ge_Al(-1) + S_N(0) + e⁻ → Ge_Al–S_N(-2)", "binding_eV": {"HSE06": 1.19}}], "by_fermi_level_in_HSE06": [{"fermi_level": "the valence band's top", "reaction": "Ge_Al(+1) + S_N(+1) → Ge_Al–S_N(+2)", "binding_eV": {"HSE06": -0.66}}, {"fermi_level": "mid-gap", "reaction": "Ge_Al(+1) + S_N(+1) → Ge_Al–S_N(+2)", "binding_eV": {"HSE06": -0.66}}, {"fermi_level": "the conduction band's bottom", "reaction": "Ge_Al(-1) + S_N(0) + e⁻ → Ge_Al–S_N(-2)", "binding_eV": {"HSE06": 1.19}}], "between_neutral_defects_in_HSE06": {"binding_eV": {"HSE06": 2.1}, "with_their_carriers_in_the_crystal": []}, "further_apart_in_r2SCAN": {"charge": 2, "about": "Some pairings beyond nearest neighbours, on the nearest pair's kinds of site, each relaxed once at its spin, with no search. A negative energy means that it's bound more strongly.", "pairings": [{"sites_apart_Å": 3.08, "energy_above_the_nearest_pair_eV": {"r2SCAN": -0.06}}, {"sites_apart_Å": 3.64, "energy_above_the_nearest_pair_eV": {"r2SCAN": -0.19}}, {"sites_apart_Å": 3.64, "energy_above_the_nearest_pair_eV": {"r2SCAN": -0.17}}, {"sites_apart_Å": 4.37, "energy_above_the_nearest_pair_eV": {"r2SCAN": -0.25}}, {"sites_apart_Å": 4.37, "energy_above_the_nearest_pair_eV": {"r2SCAN": -0.21}}]}}, "stable_charges_in_HSE06": [2, 0, -1, -2], "charge_transition_levels": [{"transition": "(+2/0)", "above_valence_band_eV": {"HSE06": 3.88, "PBE0": 4.27, "r2SCAN": 3.27, "r2SCAN_in_the_large_cell": 3.28}, "below_conduction_band_in_HSE06_eV": 1.72}, {"transition": "(0/-1)", "above_valence_band_eV": {"HSE06": 5.29, "PBE0": 5.67, "r2SCAN": 4.67, "r2SCAN_in_the_large_cell": 4.67}, "below_conduction_band_in_HSE06_eV": 0.31}, {"transition": "(-1/-2)", "above_valence_band_eV": {"HSE06": 5.52, "PBE0": 5.9, "r2SCAN": 5.01, "r2SCAN_in_the_large_cell": 5.0}, "below_conduction_band_in_HSE06_eV": 0.08}], "levels_of_metastable_charges_between": [{"transition": "(+2/+1)", "above_valence_band_eV": {"HSE06": 3.9, "PBE0": 4.29, "r2SCAN": 3.24, "r2SCAN_in_the_large_cell": 3.24}, "below_conduction_band_in_HSE06_eV": 1.69}, {"transition": "(+1/0)", "above_valence_band_eV": {"HSE06": 3.86, "PBE0": 4.24, "r2SCAN": 3.3, "r2SCAN_in_the_large_cell": 3.32}, "below_conduction_band_in_HSE06_eV": 1.74}], "parts_alone": {"Ge_Al": {"stable_charges_in_HSE06": [1, -1], "charge_transition_levels": [{"transition": "(+1/-1)", "above_valence_band_eV": {"HSE06": 4.77, "PBE0": 5.15, "r2SCAN": 4.16, "r2SCAN_in_the_large_cell": 4.16}, "below_conduction_band_in_HSE06_eV": 0.83}], "levels_of_metastable_charges_between": [{"transition": "(+1/0)", "above_valence_band_eV": {"HSE06": 5.24, "PBE0": 5.63, "r2SCAN": 4.56, "r2SCAN_in_the_large_cell": 4.56}, "below_conduction_band_in_HSE06_eV": 0.36}, {"transition": "(0/-1)", "above_valence_band_eV": {"HSE06": 4.3, "PBE0": 4.67, "r2SCAN": 3.76, "r2SCAN_in_the_large_cell": 3.75}, "below_conduction_band_in_HSE06_eV": 1.3}]}, "S_N": {"stable_charges_in_HSE06": [1, 0], "charge_transition_levels": [{"transition": "(+1/0)", "above_valence_band_eV": {"HSE06": 5.29, "PBE0": 5.67, "r2SCAN": 4.65, "r2SCAN_in_the_large_cell": 4.67}, "below_conduction_band_in_HSE06_eV": 0.3}], "levels_at_or_just_beyond_an_edge_in_HSE06": [{"transition": "(0/-1)", "above_valence_band_eV": {"HSE06": 5.71, "PBE0": 6.09, "r2SCAN": 5.27, "r2SCAN_in_the_large_cell": 5.22}, "below_conduction_band_in_HSE06_eV": -0.11, "below_conduction_band_in_PBE0_eV": 0.24}]}}, "states": [{"method": "HSE06", "charge": 2, "stable_for_fermi_levels_eV": [0.0, 3.88], "net_spin_μB": 0, "structure": "One S lies on a 4-fold site of N, with 1 Ge at 2.19 Å and 3 Al at 2.23 to 2.30 Å. One Ge lies on a 4-fold site of Al, with 3 N at 1.84 Å and 1 S at 2.19 Å. Those two atoms are 2.19 Å apart.", "energy_eV": {"HSE06": -4276.503}, "of_which_Kumagai_Oba_correction_eV": 1.043, "nearest_atoms": ["S 0.00 -1.03 -0.38", "Ge 0.00 1.03 0.38", "N -1.56 1.72 -0.30", "N 1.56 1.72 -0.30", "N 0.00 0.82 2.21", "Al -1.81 -2.06 0.41", "Al 1.81 -2.06 0.41", "Al 0.00 -1.01 -2.68"], "next_state_found": {"method": "HSE06", "higher_by_eV": {"HSE06": 0.12}, "net_spin_μB": 0, "structure": "One Ge lies 0.33 Å from a 4-fold site of Al, with 3 N at 1.84 Å and 1 S at 2.22 Å. One S lies on a 4-fold site of N, with 1 Ge at 2.22 Å and 3 Al at 2.23 Å. Those two atoms are 2.22 Å apart."}}, {"method": "HSE06", "charge": 1, "stable_for_fermi_levels_eV": null, "net_spin_μB": 1, "structure": "One Ge lies 0.58 Å from a 4-fold site of Al, with 3 N at 1.90 to 1.91 Å and 1 S at 2.34 Å. One S lies on a 4-fold site of N, with 3 Al at 2.23 to 2.27 Å and 1 Ge at 2.34 Å. Those two atoms are 2.34 Å apart. Its largest moments, in μB, are 0.34 on Ge, 0.12 on N, 0.12 on N and 0.10 on N.", "energy_eV": {"HSE06": -4272.598}, "of_which_Kumagai_Oba_correction_eV": 0.329}, {"method": "HSE06", "charge": 0, "stable_for_fermi_levels_eV": [3.88, 5.29], "net_spin_μB": 0, "structure": "One Ge lies 0.80 Å from a 4-fold site of Al, with 3 N at 1.98 Å, 2 Al at 2.47 Å and 1 S at 2.49 Å. One S lies on a 4-fold site of N, with 3 Al at 2.22 to 2.25 Å and 1 Ge at 2.49 Å. Those two atoms are 2.49 Å apart.", "energy_eV": {"HSE06": -4268.736}, "of_which_Kumagai_Oba_correction_eV": 0, "nearest_atoms": ["Ge -1.02 -0.59 0.41", "S 1.02 0.59 -0.41", "N -0.30 -2.16 -0.56", "N -0.34 -0.20 2.23", "N -2.02 0.82 -0.56", "Al 2.93 -0.34 0.24", "Al 1.17 2.70 0.24", "Al 1.16 0.67 -2.66", "Al -3.45 -0.25 0.17", "Al -1.95 -2.86 0.17"], "next_state_found": {"method": "HSE06", "higher_by_eV": {"HSE06": 0.15}, "net_spin_μB": 0, "structure": "One Ge lies 0.61 Å from a 4-fold site of Al, with 3 N at 1.96 to 2.55 Å and 1 S at 2.33 Å. One S lies on a 4-fold site of N, with 3 Al at 2.23 to 2.28 Å and 1 Ge at 2.33 Å. Those two atoms are 2.33 Å apart. Of the host's other atoms, these have drawn together: N–Al from 3.08 to 2.13 Å."}}, {"method": "HSE06", "charge": -1, "stable_for_fermi_levels_eV": [5.29, 5.52], "net_spin_μB": 1, "structure": "One Ge lies 0.66 Å from a 4-fold site of Al, with 3 N at 2.00 to 2.57 Å, 1 S at 2.52 Å and 2 Al at 2.58 Å. One S lies on a 4-fold site of N, with 3 Al at 2.18 to 2.20 Å and 1 Ge at 2.52 Å. Those two atoms are 2.52 Å apart. Of the host's other atoms, these have drawn together: N–Al from 3.08 to 2.03 Å. Its largest moments, in μB, are 0.40 on Ge and 0.13 on S.", "energy_eV": {"HSE06": -4263.445}, "of_which_Kumagai_Oba_correction_eV": 0.067, "nearest_atoms": ["Ge 1.01 -0.60 0.44", "S -1.01 0.60 -0.44", "N 0.49 -2.24 -0.56", "N 2.17 0.70 -0.54", "Al -2.81 -0.39 0.30", "Al -1.07 2.65 0.30", "Al -1.06 0.62 -2.64", "N 0.45 -0.25 2.93", "Al 2.07 -2.94 0.22", "Al 3.57 -0.31 0.22"]}, {"method": "HSE06", "charge": -2, "stable_for_fermi_levels_eV": [5.52, 5.6], "net_spin_μB": 0, "structure": "One Ge lies 0.77 Å from a 4-fold site of Al, with 2 N at 2.00 to 2.46 Å, 1 S at 2.32 Å and 3 Al at 2.44 to 2.62 Å. One S lies on a 4-fold site of N, with 3 Al at 2.21 to 2.25 Å and 1 Ge at 2.32 Å. Those two atoms are 2.32 Å apart. Of the host's other atoms, these have drawn together: N–Al from 3.08 to 2.02 Å.", "energy_eV": {"HSE06": -4257.923}, "of_which_Kumagai_Oba_correction_eV": 0.453, "nearest_atoms": ["Ge -1.01 -0.29 0.48", "S 1.01 0.29 -0.48", "N -2.29 0.61 -0.77", "Al 2.91 -0.61 0.21", "Al 1.13 2.39 0.22", "Al 1.15 0.40 -2.73", "Al -1.85 0.52 2.63", "N -0.26 -0.48 2.82", "Al -3.54 -0.47 0.07", "Al -1.91 2.16 0.20"], "next_state_found": {"method": "HSE06", "higher_by_eV": {"HSE06": 0.08}, "net_spin_μB": 0, "structure": "One S lies on a 4-fold site of N, with 3 Al at 2.21 to 2.25 Å and 1 Ge at 2.31 Å. One Ge lies 0.77 Å from a 4-fold site of Al, with 2 N at 2.01 to 2.46 Å, 1 S at 2.31 Å and 3 Al at 2.44 to 2.62 Å. Those two atoms are 2.31 Å apart. Of the host's other atoms, these have drawn together: N–Al from 3.08 to 2.02 Å."}}, {"method": "HSE06", "charge": -3, "stable_for_fermi_levels_eV": null, "net_spin_μB": 1, "structure": "One Ge lies 0.76 Å from a 4-fold site of Al, with 2 N at 2.09 to 2.40 Å, 3 Al at 2.41 to 2.64 Å and 1 S at 2.51 Å. One S lies on a 4-fold site of N, with 3 Al at 2.16 to 2.18 Å and 1 Ge at 2.51 Å. Those two atoms are 2.51 Å apart. Of the host's other atoms, these have drawn together: N–Al from 3.08 to 1.96 Å. Its largest moments, in μB, are 0.38 on Ge and 0.13 on S.", "energy_eV": {"HSE06": -4251.624}, "of_which_Kumagai_Oba_correction_eV": 1.251}], "search": {"charges_tried": [-4, -3, -2, -1, 0, 1, 2, 3, 4], "r2SCAN_relaxations_in_the_small_cell": 395, "r2SCAN_relaxations_in_the_main_cell": 50, "HSE06_relaxations": 19}, "host_crystal": {"lattice": "relaxed in r²SCAN", "primitive_cell_Å": ["3.1066 0.0000 0.0000", "-1.5533 2.6904 0.0000", "0.0000 0.0000 4.9785"], "atoms_Å": ["Al 0.0000 1.7936 0.0010", "Al 1.5533 0.8968 2.4902", "N 0.0000 1.7936 1.9008", "N 1.5533 0.8968 4.3900"], "static_permittivity_in_r2SCAN_xx_yy_zz": [7.7, 7.7, 9.1], "supercells": {"small": {"atoms": 72, "nearest_image_Å": 9.6}, "main": {"atoms": 160, "nearest_image_Å": 12.4, "matrix": [[-4, 0, 0], [1, -2, 2], [2, 5, 0]], "k_point": [0.188, 0.145, 0.25]}, "large": {"atoms": 320, "nearest_image_Å": 15.9}}}, "run_times": ["search of many r²SCAN relaxations, four at a time, in the small cell, 13 runs (72 atoms): 284 to 855 s each on 16 vCPUs (AMD EPYC).", "r²SCAN relaxation, in the main cell, 56 runs: 26 to 275 s each on 8 vCPUs (AMD EPYC, Intel Xeon).", "HSE06 band edges, in the primitive cell (4 atoms): 8 s on 32 vCPUs (AMD EPYC).", "r²SCAN band edges, in the primitive cell, 2 runs (4 atoms): 6 to 10 s each on 32 vCPUs (AMD EPYC).", "HSE06 relaxation, in the main cell, 20 runs: 5 to 14 s each on one H100.", "r²SCAN relaxation, in the large cell: 29 s on 32 vCPUs (AMD EPYC).", "r²SCAN relaxation, in the large cell, 5 runs: 5 to 7 s each on one H100.", "PBE0 relaxation, in the main cell, 6 runs: 4 to 6 s each on one H100.", "PBE0 band edges, in the primitive cell (4 atoms): 9 s on 32 vCPUs (AMD EPYC)."]}